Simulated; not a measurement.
{"formula": "Sr3SeS2", "space_group": "P-3m1", "property": "Seebeck coefficient against doping and temperature", "of": {"carriers": "holes"}, "method": {"name": "Boltzmann equation at a constant relaxation time, on HSE06's bands with spin–orbit coupling, as our own script fitted them to its levels and r²SCAN's", "program": "The DFT code and BoltzTraP2 26.3.1", "known_error": "In our only tests with gaps over 1 eV in r²SCAN, on three oxides and TiCoSb, whose gaps reach 2.2 eV, it fell short of all 14 measured coefficients, typically by a third. Our checks add no k-points between the lines that a note describes, so a value can occasionally be off by several times what they show, above all where many bands cross near an edge, as in a supercell."}, "notes": ["Each mass is that of one parabolic band with as many holes and the same conductivity or Seebeck coefficient.", "The values without an axis are for grains of all orientations side by side.", "While one sign of carrier conducts, the coefficient depends on how the relaxation time changes with energy, and not on its length. The second set of values has scattering in proportion to the density of states, which in doped crystals missed measurements by more, nearly always falling short, and sometimes had the wrong sign.", "Doping only moves the Fermi level in the static crystal's bands, which is crude at 10²¹ per cm³. Phonon drag and polarons are left out, and whether the crystal can be so doped or so heated isn't calculated.", "The remaining notes are on the crystal's structure and ground state.", "The gap in r²SCAN+rVV10 is typically 20 to 30% too narrow, by our tests."], "caution": "Some of these results are doubtful; see the notes after them.", "structure": {"cell": {"a": 4.306, "c": 10.556}, "sites": [["Sr", "1a", 0, 0, 0], ["Sr", "2d", "1/3", "2/3", 0.3259], ["Se", "1b", 0, 0, 0.5], ["S", "2d", "1/3", "2/3", 0.837]], "relaxed_in": "r²SCAN+rVV10", "starting_structure": "a calculated one from the Open Quantum Materials Database"}, "values": {"net_doping_per_cm3": [1e+18, 1e+19, 1e+20, 1e+21], "seebeck_coefficient_microvolt_per_K": {"300 K": [468, 278, 132, 41], "600 K": [599, 403, 221, 86], "900 K": [672, 475, 284, 128]}, "seebeck_coefficient_with_scattering_by_density_of_states_microvolt_per_K": {"300 K": [384, 194, 54, 14], "600 K": [501, 305, 130, 31], "900 K": [574, 377, 190, 54]}, "seebeck_coefficient_by_axis_microvolt_per_K": {"a": {"300 K": [467, 277, 134, 44], "600 K": [604, 408, 227, 90], "900 K": [679, 481, 290, 132]}, "c": {"300 K": [474, 282, 124, 22], "600 K": [579, 382, 194, 51], "900 K": [638, 441, 248, 94]}}, "conductivity_over_relaxation_time_1e18_per_ohm_m_s": {"300 K": [0.032, 0.31, 2.6, 17], "600 K": [0.024, 0.24, 2.2, 16], "900 K": [0.02, 0.2, 1.9, 15]}, "conductivity_over_relaxation_time_by_axis_1e18_per_ohm_m_s": {"a": {"300 K": [0.039, 0.38, 3.1, 23], "600 K": [0.03, 0.29, 2.8, 21], "900 K": [0.025, 0.25, 2.4, 20]}, "c": {"300 K": [0.018, 0.18, 1.5, 6.3], "600 K": [0.013, 0.13, 1.2, 5.8], "900 K": [0.0094, 0.093, 0.87, 5.2]}}, "fermi_level_below_the_valence_band_top_eV": {"300 K": [-0.07, -0.01, 0.08, 0.26], "600 K": [-0.22, -0.1, 0.03, 0.24], "900 K": [-0.4, -0.22, -0.03, 0.21]}, "conductivity_mass_in_electron_masses": {"300 K": [0.88, 0.91, 1.1, 1.6], "600 K": [1.2, 1.2, 1.3, 1.7], "900 K": [1.4, 1.4, 1.5, 1.9]}, "seebeck_mass_in_electron_masses": {"300 K": [0.82, 0.85, 1.1, 1.4], "600 K": [1.1, 1.1, 1.2, 1.5], "900 K": [1.3, 1.3, 1.4, 1.6]}, "highest_power_factor_over_relaxation_time_1e10_W_per_m_K2_s": {"300 K": 4.9, "600 K": 13, "900 K": 25}, "doping_at_that_power_factor_per_cm3": {"300 K": 2e+20, "600 K": 4e+20, "900 K": 1e+21}, "seebeck_coefficient_at_that_power_factor_microvolt_per_K": {"300 K": 97, "600 K": 137, "900 K": 128}, "with_a_coefficient_of_at_least_100_microvolt_per_K": {"highest_power_factor_over_relaxation_time_1e10_W_per_m_K2_s": {"300 K": 4.9}, "doping_at_that_power_factor_per_cm3": {"300 K": 2e+20}, "seebeck_coefficient_at_that_power_factor_microvolt_per_K": {"300 K": 100}}, "gap_of_these_bands_eV": 3.09}, "ground_state": {"method": "r²SCAN+rVV10", "program": "dft", "energy_above_hull_meV_per_atom": 5, "magnetic_order": "none"}, "notes_on_the_results": {"notes": ["The bands are r²SCAN's, corrected by a fit to HSE06's own levels at 55 k-points. Near the edges the fit misses a point that is left out of it by about 1 meV, on average.", "The bands have a gap of 3.09 eV, against a gap of 2.61 eV in r²SCAN with spin–orbit coupling.", "Within 0.3 eV of their top, the valence bands have maxima at Γ (one valley) and at Γ (one valley, 0.10 eV lower).", "The sums count the calculated bands' states within 1.2 eV of the band edges, with BoltzTraP2's limit on the Fermi function's argument (fd._FD_XMAX) set to 60. For the second set, our script finds the mean squared velocity at each energy in bins of 0.005 meV, on up to eight randomly shifted k-meshes.", "BoltzTraP2 interpolated the bands from 459 k-points that symmetry leaves distinct, and misses further points near the edges by about 1 meV. The crystal's lattice planes lie up to 10.6 Å apart, so each k-point near a band edge was put on a line of 12 across the zone, at right angles to those planes. As a check, the sums were repeated with lines of half as many, and with a Fourier series that is smoother from one line to the next, each time with other random shifts. That changes the given tables of Seebeck coefficients and conductivities by 1% or less, with a coefficient's size taken as at least 86 μV/K and at most 500.", "The highest power factor is sought among the dopings of 10¹⁷ to 10²¹ per cm³ that give the coefficient the carriers' own sign, and leave the Fermi level within 0.5 eV of the gap. At 900 K it is still rising at one of those limits. At 300 K its coefficient is under 100 μV/K in size, so the carriers' own conduction of heat would leave a poor thermoelectric."]}, "run_times": {"this_property": ["r²SCAN single point, 2 runs (6 atoms): 6 s (81 k-points) and 8 s (243 k-points) on 4 vCPUs (AMD EPYC).", "r²SCAN single point with band energies, 2 runs (6 atoms, 81 k-points): 6 s (bands at 11 k-points) and 9 s (bands at 58 k-points) on 4 vCPUs (AMD EPYC).", "r²SCAN+SOC single point with band energies, 3 runs (6 atoms, 81 k-points): from 9 s (bands at 31 k-points) to 16 s (bands at 110 k-points) on 16 vCPUs (AMD EPYC), summing to 37 s.", "r²SCAN+SOC single point with band energies (6 atoms, 81 k-points, bands at 7 k-points): 9 s on 4 vCPUs (AMD EPYC).", "Gaussian-process model of a hybrid's correction to the bands, 3 runs: 1 s each on 4 vCPUs (AMD EPYC), summing to 3 s.", "HSE06+SOC single point with band energies, 2 runs (6 atoms, 36 k-points, light settings): 66 s (bands at 20 k-points) and 85 s (bands at 28 k-points) on 16 vCPUs (AMD EPYC).", "r²SCAN+SOC single point with band energies, 2 runs (6 atoms, 81 k-points): 42 s (bands at 137 k-points) and 42 s (bands at 136 k-points) on 16 vCPUs (Intel Xeon).", "BoltzTraP2, band interpolation and Boltzmann transport, 3 runs (6 atoms, 7 bands): from 17 s (360 irreducible k-points) to 20 s (459 irreducible k-points) on 4 vCPUs (AMD EPYC), summing to 55 s.", "BoltzTraP2, band interpolation and search for valleys (6 atoms, 7 bands, 192 irreducible k-points): 4 s on 4 vCPUs (AMD EPYC).", "Together these used 79 vCPU-minutes."]}}